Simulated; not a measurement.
{"material": "Rh(111) on Ca-ended CaSnO₃(010) (orthorhombic perovskite structure)", "family": "metal films on oxides and halides", "design": {"metal": "Rh(111)", "substrate": "CaSnO3(010):Ca"}, "interface": "Rh(111) on Ca-ended CaSnO₃(010) (orthorhombic perovskite structure)", "metal_structure": "fcc", "model": "A clean film on a clean face, at 0 K. It is strained to a common cell with at least six of its atoms to a layer, and never to a smaller one or a multiple of that, even where the two lattices match, so it usually meets the face at many different sites. The work of adhesion is the work to part them, or twice the metal's surface energy if that is less. The contact angle follows from it by the Young–Dupré equation.", "method": "r²SCAN+rVV10 with PAW at 450 eV, in the DFT code. The learned potential PET-MAD searched for the face's reconstruction and the film's placing, and DFT relaxed the lowest that it found, with the ceramic's lower half held and the film's outer layers rigid. There is no dipole correction. Each material's crystal and surface energy, and an insulator's band edges, were calculated once beforehand, and aren't among this design's timed runs.", "check_against_measurements": {"summary": "The work of adhesion was compared with published wetting, mostly read at second hand (Harding 1970, Ogino 1973, Li 1992, Gladkikh 2015, and others). Nearly all is of liquid drops, whose works were divided by 0.78, the median ratio of the liquids' measured tensions to the calculated surface energies. On 46 pairs, changes were 0.73 J/m² off, against 0.84 for predicting none, but changes of substrate alone were no better than predicting none, and Fe, Co and Ni on silica came out about 1 J/m² too low. So the least change is supported only for a change of metal. A single contact angle, fitted to all pairs, does better, at 0.60. Pairs that reacted in the laboratory were left out, though some are allowed here, such as Ti on MgO. The angle was not scored, and the height and the barrier are unchecked. Three pairs that were found later, on Y₂O₃ and BaTiO₃, were missed by 0.4 to 0.6 J/m², and leave those figures nearly as they are. Only 16 of the listed crystals were compared, so the rest are unchecked, as are films of Sb, Bi and compounds.", "properties": {"work of adhesion": {"bar": "missed, with an error in a change of 0.73 J/m² where at most 0.45 was allowed, and 73% of signs right where 80% were needed", "least_change_taken_as_resolved": "0.8 J/m²"}}, "failed": {"a work of adhesion's change between two substrates": "an error in a change of 0.68 J/m², against a bar of 0.45 and 0.60 for predicting no change"}}, "warnings": ["This face's ending names its highest atoms, or an ionic crystal's highest cation, which needn't make up its whole outer plane.", "A barrier below about 1 eV may be no barrier at all, since r²SCAN's Fermi level stops near its own conduction edge, which lies up to 0.8 eV below HSE06's."], "work_of_adhesion_J_per_m2": 1.25, "work_to_part_J_per_m2": 1.25, "work_to_part_before_sides_relax_J_per_m2": 1.68, "work_to_part_by_PET_MAD_J_per_m2": 0.97, "given_back_as_sides_relax_J_per_m2": {"film": 0.35, "ceramic": 0.08}, "contact_angle_degrees": 122, "metal_surface_energy_J_per_m2": 2.67, "ceramic_surface_energy_mean_of_both_faces_J_per_m2": 1.57, "first_layer_above_highest_ceramic_atom_angstrom": 2.32, "first_layer_to_nearest_ceramic_atom": {"Rh–Ca": {"least_angstrom": 2.78, "mean_angstrom": 3.04, "film_atoms": 10, "film_atoms_near_the_least": 6, "near_means_within_angstrom": 0.35}, "Rh–O": {"least_angstrom": 2.13, "mean_angstrom": 2.9, "film_atoms": 10, "film_atoms_near_the_least": 4, "near_means_within_angstrom": 0.35}, "Rh–Sn": {"least_angstrom": 3.97, "mean_angstrom": 4.59, "film_atoms": 10, "film_atoms_near_the_least": 4, "near_means_within_angstrom": 0.35}}, "in_the_top_angstrom_of_a_cell_of_the_bare_face": "2 O and 2 Ca", "area_angstrom2": 62.3, "film_principal_strains": [0.0677, -0.0603], "angle_as_laid_between_film_shortest_in_plane_bond_and_face_shortest_repeat_degrees": 0.0, "k_mesh": [5, 2, 1], "electron_barrier_with_HSE06_edges_eV": 0.81, "ceramic_HSE06_gap_on_its_mesh_eV": 4.28, "barrier_range_over_the_middle_atoms_eV": 0.28, "barrier_definition": "The bulk's HSE06 conduction edge, lined up on the electrostatic potential at the slab's middle atoms, less the slab's r²SCAN+rVV10 Fermi level. The range is the span of those atoms' line-ups. That span is between single sites of a thin, relaxed slab, and isn't the mean's error. In 173 test designs the innermost atoms alone moved the mean by at most about 0.25 eV.", "bulk_HSE06_and_r2SCAN_edges_seconds_on_16_CPUs": 194, "crystals": ["CaSnO₃ is indexed in Pnma, with a = 5.670 Å, b = 7.870 Å, c = 5.498 Å, as DFT relaxed it. It started from the Crystallography Open Database's entry 9015404, which PET-MAD relaxed first."], "structure_relaxed_by_PET_MAD": {"cell_angstrom": [[5.498, 0.0, 0.0], [0.0, 11.341, 0.0], [0.0, 0.0, 34.174]], "elements": ["Ca", "Ca", "Ca", "Ca", "O", "O", "O", "O", "O", "O", "O", "O", "Sn", "Sn", "Sn", "Sn", "O", "O", "O", "O", "Ca", "Ca", "Ca", "Ca", "O", "O", "O", "O", "O", "O", "O", "O", "Sn", "Sn", "Sn", "Sn", "O", "O", "O", "O", "Ca", "Ca", "Ca", "Ca", "O", "O", "O", "O", "O", "O", "O", "O", "Sn", "Sn", "Sn", "Sn", "O", "O", "O", "O", "Ca", "Ca", "Ca", "Ca", "O", "O", "O", "O", "O", "O", "O", "O", "Sn", "Sn", "Sn", "Sn", "O", "O", "O", "O", "Rh", "Rh", "Rh", "Rh", "Rh", "Rh", "Rh", "Rh", "Rh", "Rh", "Rh", "Rh", "Rh", "Rh", "Rh", "Rh", "Rh", "Rh", "Rh", "Rh", "Rh", "Rh", "Rh", "Rh", "Rh", "Rh", "Rh", "Rh", "Rh", "Rh", "Rh", "Rh", "Rh", "Rh", "Rh", "Rh", "Rh", "Rh", "Rh", "Rh"], "positions_angstrom": [[2.753, 11.018, 19.485], [2.801, 5.338, 19.613], [5.485, 8.264, 19.511], [5.452, 2.496, 19.562], [3.3, 8.8, 19.742], [3.218, 2.956, 19.765], [4.981, 6.023, 19.8], [4.963, 0.195, 19.702], [1.702, 6.823, 18.207], [1.623, 1.167, 18.148], [1.121, 9.682, 18.13], [1.091, 4.009, 18.242], [2.766, 8.501, 17.744], [2.717, 2.838, 17.744], [0.001, 11.34, 17.702], [0.027, 5.697, 17.792], [3.816, 10.235, 17.306], [3.814, 4.573, 17.446], [4.472, 7.418, 17.343], [4.421, 1.734, 17.354], [2.824, 5.956, 15.755], [2.812, 0.304, 15.702], [5.447, 8.802, 15.706], [5.42, 3.138, 15.731], [2.205, 8.27, 15.772], [2.189, 2.649, 15.772], [0.56, 11.135, 15.745], [0.55, 5.452, 15.8], [4.41, 7.346, 14.225], [4.398, 1.679, 14.229], [3.84, 10.184, 14.214], [3.849, 4.509, 14.247], [-0.007, -0.008, 13.762], [-0.001, 5.664, 13.781], [2.757, 8.491, 13.772], [2.753, 2.832, 13.769], [1.074, 9.618, 13.387], [1.073, 3.954, 13.388], [1.68, 6.78, 13.388], [1.676, 1.121, 13.385], [2.671, 11.034, 11.799], [2.671, 5.364, 11.799], [0.078, 8.199, 11.799], [0.078, 2.528, 11.799], [3.321, 8.724, 11.799], [3.321, 3.053, 11.799], [4.925, 5.888, 11.799], [4.925, 0.218, 11.799], [1.653, 6.813, 10.271], [1.653, 1.143, 10.271], [1.094, 9.648, 10.271], [1.094, 3.978, 10.271], [2.748, 8.496, 9.84], [2.748, 2.826, 9.84], [5.497, 11.331, 9.84], [5.497, 5.661, 9.84], [3.848, 10.178, 9.361], [3.848, 4.507, 9.361], [4.397, 7.342, 9.36], [4.397, 1.672, 9.36], [2.863, 5.959, 7.794], [2.863, 0.289, 7.794], [5.381, 8.794, 7.794], [5.381, 3.124, 7.794], [2.163, 8.29, 7.878], [2.163, 2.62, 7.878], [0.584, 11.125, 7.878], [0.584, 5.455, 7.878], [4.324, 7.276, 6.255], [4.324, 1.606, 6.255], [3.92, 10.112, 6.255], [3.92, 4.441, 6.255], [0.097, 0.029, 5.933], [0.097, 5.699, 5.933], [2.649, 8.534, 5.933], [2.649, 2.864, 5.933], [1.015, 9.614, 5.5], [1.015, 3.944, 5.5], [1.73, 6.779, 5.5], [1.73, 1.109, 5.5], [5.5, 2.114, 22.372], [2.711, 2.248, 21.683], [1.264, 4.359, 22.185], [4.025, 4.329, 22.308], [2.385, 6.686, 22.246], [0.882, 8.934, 22.221], [5.218, 6.537, 21.947], [3.568, 8.943, 21.939], [2.116, -0.126, 22.237], [4.986, -0.239, 21.748], [6.124, 0.565, 24.367], [3.409, 0.619, 24.287], [1.716, 2.82, 24.254], [4.349, 2.93, 24.449], [2.675, 5.184, 24.373], [1.052, 7.446, 24.348], [5.461, 5.179, 24.333], [3.872, 7.424, 24.257], [2.233, 9.687, 24.348], [4.88, 9.735, 24.189], [0.797, -0.901, 26.487], [3.546, -0.901, 26.487], [1.897, 1.367, 26.487], [4.645, 1.367, 26.487], [2.996, 3.636, 26.487], [1.347, 5.904, 26.487], [5.745, 3.636, 26.487], [4.096, 5.904, 26.487], [2.446, 8.172, 26.487], [5.195, 8.172, 26.487], [5.928, 2.123, 28.674], [3.18, 2.123, 28.674], [1.53, 4.392, 28.674], [4.279, 4.392, 28.674], [2.63, 6.66, 28.674], [0.98, 8.928, 28.674], [5.378, 6.66, 28.674], [3.729, 8.928, 28.674], [2.08, -0.145, 28.674], [4.829, -0.145, 28.674]]}, "structure_relaxed_by_DFT": {"cell_angstrom": [[5.498, 0.0, 0.0], [0.0, 11.341, 0.0], [0.0, 0.0, 34.174]], "elements": ["Ca", "Ca", "Ca", "Ca", "O", "O", "O", "O", "O", "O", "O", "O", "Sn", "Sn", "Sn", "Sn", "O", "O", "O", "O", "Ca", "Ca", "Ca", "Ca", "O", "O", "O", "O", "O", "O", "O", "O", "Sn", "Sn", "Sn", "Sn", "O", "O", "O", "O", "Ca", "Ca", "Ca", "Ca", "O", "O", "O", "O", "O", "O", "O", "O", "Sn", "Sn", "Sn", "Sn", "O", "O", "O", "O", "Ca", "Ca", "Ca", "Ca", "O", "O", "O", "O", "O", "O", "O", "O", "Sn", "Sn", "Sn", "Sn", "O", "O", "O", "O", "Rh", "Rh", "Rh", "Rh", "Rh", "Rh", "Rh", "Rh", "Rh", "Rh", "Rh", "Rh", "Rh", "Rh", "Rh", "Rh", "Rh", "Rh", "Rh", "Rh", "Rh", "Rh", "Rh", "Rh", "Rh", "Rh", "Rh", "Rh", "Rh", "Rh", "Rh", "Rh", "Rh", "Rh", "Rh", "Rh", "Rh", "Rh", "Rh", "Rh"], "positions_angstrom": [[2.76, 11.022, 19.469], [2.794, 5.328, 19.561], [5.494, 8.247, 19.486], [5.473, 2.484, 19.521], [3.319, 8.802, 19.675], [3.246, 2.955, 19.695], [4.969, 6.002, 19.715], [4.965, 0.192, 19.659], [1.715, 6.805, 18.135], [1.639, 1.146, 18.089], [1.111, 9.657, 18.078], [1.087, 3.989, 18.162], [2.774, 8.501, 17.718], [2.73, 2.827, 17.712], [0.0, 11.329, 17.686], [0.023, 5.691, 17.756], [3.828, 10.219, 17.245], [3.829, 4.55, 17.362], [4.458, 7.397, 17.27], [4.418, 1.71, 17.288], [2.83, 5.973, 15.753], [2.818, 0.313, 15.702], [5.446, 8.814, 15.701], [5.419, 3.152, 15.731], [2.198, 8.275, 15.741], [2.183, 2.64, 15.74], [0.57, 11.13, 15.72], [0.562, 5.453, 15.763], [4.421, 7.366, 14.191], [4.411, 1.698, 14.2], [3.831, 10.203, 14.183], [3.841, 4.528, 14.218], [-0.002, 0.0, 13.76], [0.004, 5.671, 13.776], [2.754, 8.5, 13.768], [2.751, 2.84, 13.766], [1.08, 9.633, 13.355], [1.08, 3.969, 13.354], [1.673, 6.798, 13.354], [1.671, 1.135, 13.352], [2.671, 11.034, 11.799], [2.671, 5.364, 11.799], [0.078, 8.199, 11.799], [0.078, 2.528, 11.799], [3.321, 8.724, 11.799], [3.321, 3.053, 11.799], [4.925, 5.888, 11.799], [4.925, 0.218, 11.799], [1.653, 6.813, 10.271], [1.653, 1.143, 10.271], [1.094, 9.648, 10.271], [1.094, 3.978, 10.271], [2.748, 8.496, 9.84], [2.748, 2.826, 9.84], [5.497, 11.331, 9.84], [5.497, 5.661, 9.84], [3.848, 10.178, 9.361], [3.848, 4.507, 9.361], [4.397, 7.342, 9.36], [4.397, 1.672, 9.36], [2.863, 5.959, 7.794], [2.863, 0.289, 7.794], [5.381, 8.794, 7.794], [5.381, 3.124, 7.794], [2.163, 8.29, 7.878], [2.163, 2.62, 7.878], [0.584, 11.125, 7.878], [0.584, 5.455, 7.878], [4.324, 7.276, 6.255], [4.324, 1.606, 6.255], [3.92, 10.112, 6.255], [3.92, 4.441, 6.255], [0.097, 0.029, 5.933], [0.097, 5.699, 5.933], [2.649, 8.534, 5.933], [2.649, 2.864, 5.933], [1.015, 9.614, 5.5], [1.015, 3.944, 5.5], [1.73, 6.779, 5.5], [1.73, 1.109, 5.5], [5.528, 2.127, 22.275], [2.703, 2.272, 21.645], [1.255, 4.377, 22.142], [4.027, 4.34, 22.22], [2.394, 6.683, 22.162], [0.867, 8.93, 22.154], [5.22, 6.548, 21.926], [3.561, 8.935, 21.91], [2.075, -0.127, 22.168], [4.946, -0.233, 21.751], [6.065, 0.563, 24.292], [3.34, 0.598, 24.246], [1.711, 2.795, 24.181], [4.349, 2.891, 24.359], [2.669, 5.16, 24.303], [1.029, 7.418, 24.268], [5.437, 5.146, 24.29], [3.839, 7.406, 24.206], [2.198, 9.666, 24.273], [4.868, 9.708, 24.141], [0.784, -0.936, 26.406], [3.533, -0.936, 26.406], [1.884, 1.333, 26.406], [4.632, 1.333, 26.406], [2.983, 3.601, 26.406], [1.334, 5.869, 26.406], [5.732, 3.601, 26.406], [4.083, 5.869, 26.406], [2.433, 8.137, 26.406], [5.182, 8.137, 26.406], [5.915, 2.089, 28.593], [3.166, 2.089, 28.593], [1.517, 4.357, 28.593], [4.266, 4.357, 28.593], [2.617, 6.625, 28.593], [0.967, 8.893, 28.593], [5.366, 6.625, 28.593], [3.716, 8.893, 28.593], [2.067, -0.18, 28.593], [4.816, -0.18, 28.593]]}, "run_times": ["search of a film's placings with PET-MAD (120 atoms): 138 s on 16 vCPUs (AMD EPYC).", "r²SCAN+rVV10 relaxation of a slab, 5 runs (40 to 120 atoms): 60 to 862 s each on 16 vCPUs (AMD EPYC, Intel Xeon).", "r²SCAN+rVV10 levels of a slab (120 atoms): 91 s on 16 vCPUs (AMD EPYC)."]}